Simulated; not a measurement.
{"formula": "TiV3Ga2", "space_group": "C2/m", "property": "relaxed structure and formation energy", "method": {"name": "r²SCAN", "program": "dft", "known_error": "On magnetic metals in our tests, it missed measured formation enthalpies by 0.08 eV per atom and volumes by 2% on average. Its competing phases and elements may have used any of our builds. Put on one zero, their energies agreed within 0.13 meV per atom in nine of ten, but about one magnetic run in fifty ended in another state."}, "notes": ["A learned potential took the relaxation's first steps, and DFT finished it. No distortion of lower symmetry was looked for, except any that an order of spins or orbitals brings, so the crystal may be unstable against one.", "The hull is built from a list of measured and predicted phases of these elements, in the same method. Most of those were relaxed by a learned potential and then loosely by DFT, which in a few left the potential's cell as it was.", "In our tests the cohesive energies of 22 transition metals missed by 0.4 eV per atom on average, and a compound carries its elements' errors in proportion.", "The states at the Fermi level are averaged over about 0.1 eV.", "A label such as V1 counts that element's sites, in the structure's order.", "The formation energy is relative to ω-Ti (lower in r²SCAN than its usual form), bcc V and α-Ga.", "Our list of phases has no other structure of this formula, so none was compared.", "r²SCAN can give a metal moments that are too large, or that the real one lacks, and can choose the wrong order."], "values": {"formation_energy_eV_per_atom": -0.273, "energy_above_hull_meV_per_atom": 88, "cohesive_energy_eV_per_atom": 4.34, "band_gap_eV": 0.0, "states_at_fermi_level_per_eV_per_atom": 0.49, "unenhanced_sommerfeld_coefficient_mJ_per_K2_per_mol_of_atoms": 1.15, "density_g_per_cm3": 6.48, "volume_Å3_per_atom": 14.52, "magnetic_order": "antiferromagnetic", "kind_of_order_is_decided_in_this_method": true, "net_moment_μB_per_formula_unit": 0.0, "dimensions_of_bonding": 3, "is_polar": false, "nearest_neighbours_Å": {"V–Ga": 2.55, "V–V": 2.57, "Ga–Ga": 2.6, "Ti–V": 2.63}, "neighbours": {"Ti": "6 V at 2.63 to 3.30 Å, 7 Ga (3 at 2.71, 2 at 2.74 and 2 at 3.11 Å) and 1 Ti at 2.72 Å", "V1": "8 V (6 at 2.58 to 2.77 and 2 at 3.16 Å), 5 Ga (1 at 2.60, 3 at 2.91 and 1 at 3.10 Å) and 1 Ti at 2.63 Å", "V2": "7 V at 2.57 to 3.20 Å, 5 Ga (1 at 2.62, 2 at 2.63 and 2 at 2.83 Å) and 2 Ti at 2.68 and 3.30 Å", "V3": "4 Ga (2 at 2.55, 1 at 2.60 and 1 at 2.94 Å), 7 V at 2.57 to 3.16 Å and 3 Ti (2 at 3.00 and 1 at 3.11 Å)", "Ga1": "7 V at 2.55 to 2.94 Å, 1 Ga at 2.60 Å and 3 Ti at 2.71 Å", "Ga2": "2 Ga at 2.60 and 3.01 Å, 7 V at 2.60 to 3.10 Å and 4 Ti (2 at 2.74 and 2 at 3.11 Å)"}, "lowest_mixture_of_other_formulas": [{"formula": "V3Ga", "space_group": "Fm-3m", "share_of_atoms": 0.667, "formation_energy_eV_per_atom": -0.278, "structure_is_from": "our own calculations"}, {"formula": "TiGa", "space_group": "P4/mmm", "share_of_atoms": 0.333, "formation_energy_eV_per_atom": -0.527, "structure_is_from": "the Materials Project"}], "energy_above_that_mixture_meV_per_atom": 88}, "structure": {"cell": {"a": 12.685, "b": 4.225, "c": 8.751, "beta": 132}, "sites": [["Ti", "4i", 0.0887, 0, 0.4637], ["V", "4i", 0.0755, 0, 0.9389], ["V", "4i", 0.2618, 0, 0.8744], ["V", "4i", 0.4182, 0, 0.7858], ["Ga", "4i", 0.2324, 0, 0.3353], ["Ga", "4i", 0.4039, 0, 0.2691]], "relaxed_in": "r²SCAN", "before_relaxation": {"source": "a calculated one from the Alexandria database", "space_group": "C2/m", "cell": {"a": 12.563, "b": 4.261, "c": 8.764, "beta": 132.04}, "sites": [["Ti", "4i", 0.0941, 0, 0.4675], ["V", "4i", 0.0779, 0, 0.9366], ["V", "4i", 0.2628, 0, 0.8745], ["V", "4i", 0.4227, 0, 0.7991], ["Ga", "4i", 0.2303, 0, 0.3325], ["Ga", "4i", 0.405, 0, 0.2689]]}}, "run_times": {"relaxation_and_ground_state": ["The learned potential PET-OMat, first guess at the structure, which DFT may not use (12 atoms): 10 s on 4 vCPUs (Intel Xeon).", "r²SCAN single point (12 atoms, 72 k-points, spin-polarised): 7.6 min on 4 vCPUs (Intel Xeon).", "r²SCAN single point, 6 runs (12 atoms, 192 k-points, spin-polarised, light settings): 70 s to 2.4 min each on 16 vCPUs, summing to 12 min.", "r²SCAN relaxation, 3 runs (spin-polarised): from 19 s (12 atoms, 225 k-points, 7 steps) to 93 s (24 atoms, 108 k-points, 6 steps) on 16 vCPUs, summing to 3.1 min.", "r²SCAN single point (12 atoms, 192 k-points, light settings): 24 s on 4 vCPUs (Intel Xeon).", "r²SCAN single point, 58 runs (spin-polarised): from 5 s (12 atoms, 192 k-points, light settings) to 1.7 min (24 atoms, 320 k-points) on 16 vCPUs, summing to 26 min.", "r²SCAN single point with band energies (24 atoms, 320 k-points, bands at 210 k-points, spin-polarised): 74 s on 16 vCPUs (AMD EPYC).", "Together these used 12 vCPU-hours."]}}